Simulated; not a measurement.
{"formula": "NiRhPdGa", "space_group": "F-43m", "property": "magnetic ground state among collinear orders", "method": {"name": "r²SCAN", "program": "dft", "known_error": "On metals of V to Ni other than oxides and halides in our tests, it told rightly whether a magnet has a net moment or is an antiferromagnet in 82 of 96, made strong magnets' net moments 14% too large on average, and gave moments to 13 of 22 that have no magnetic order. Its competing phases and elements may have used any of our builds. Put on one zero, their energies agreed within 0.13 meV per atom in nine of ten, but about one magnetic run in fifty ended in another state."}, "notes": ["The moments are spins alone, and a site's is that within a sphere whose radius is about 0.4 of its atom's shortest bond.", "Moments that are too large can reverse the polarisation's sign, as they do in iron.", "In our tests r²SCAN made most magnetic metals' net moments too large, a few by over half. A weak moment can be several times too large, and even a large one may not be real."], "caution": "Some of these results are doubtful; see the notes after them.", "values": {"magnetic_order": "ferromagnetic", "kind_of_order_is_decided_in_this_method": false, "net_moment_μB_per_formula_unit": 1.08, "magnetisation_T": 0.24, "site_moments_μB": {"Ni": 0.87, "Rh": 0.24, "Pd": 0.05}, "spin_polarisation_at_fermi_level_percent": -82, "list_of_orders": [{"order": "parallel spins", "energy_meV_per_magnetic_atom": 0}, {"order": "spins opposed in 2/3 of the Ni–Ni pairs at 4.21 Å and 1/3 at 5.96 Å", "energy_meV_per_magnetic_atom": 0.8}, {"order": "spins opposed in half of the Ni–Ni pairs at 4.21 Å and all at 5.96 Å", "energy_meV_per_magnetic_atom": 9.7}, {"order": "spins opposed in 2/3 of the Ni–Ni pairs at 4.21 Å and none at 5.96 Å", "energy_meV_per_magnetic_atom": 23}]}, "structure": {"cell": {"a": 5.958}, "sites": [["Ni", "4a", 0, 0, 0], ["Rh", "4c", 0.25, 0.25, 0.25], ["Pd", "4d", 0.75, 0.75, 0.75], ["Ga", "4b", 0.5, 0.5, 0.5]], "relaxed_in": "r²SCAN", "starting_structure": "a calculated one from the Alexandria database"}, "ground_state": {"method": "r²SCAN", "program": "dft", "energy_above_hull_meV_per_atom": 69}, "notes_on_the_results": {"notes": ["By their coarse meshes of k-points, the list's energies can be several meV off.", "The polarisation is averaged over about 0.1 eV, and is negative since it favours the minority spin.", "The magnetic order is undecided, since the lowest states are too close to rank with confidence. One of them has opposed spins and no net moment, and the values are for another.", "This is the lowest state found from five collinear starts. The list's distances and energies, per Ni, are from rougher runs with fewer k-points, on the structure relaxed from parallel spins. With the two compared states relaxed and with the full k-points, the best other state lies 2.0 meV per Ni higher. The list leaves out the state without moments, which lies at +96.", "By our own fit to the orders' energies, the couplings compete. So a non-collinear order, which this search leaves out, is likely to be lower."]}}